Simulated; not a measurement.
{"formula": "Sr2NiRh3Sb4", "space_group": "P-4m2", "property": "plasma frequency and Fermi velocity", "method": {"name": "r²SCAN", "program": "The DFT code and BoltzTraP2 26.3.1", "known_error": "In our tests on 28 metals, its plasma frequencies missed the measured ones by 13% in the median and were mostly too high, most of all in the magnets Fe and FeSn, at 1.7 and 2.6 times the measured."}, "notes": ["BoltzTraP2 interpolated the bands from 105 irreducible k-points. The sums over the Fermi surface are at 300 K, without spin–orbit coupling. The plasma frequency is Drude's, unscreened. All electrons are taken to have one mean free path λ, which isn't calculated. Correlations that make electrons heavier are left out."], "values": {"plasma_frequency_eV": 4.12, "rms_fermi_velocity_1e5_m_per_s": 5.05, "resistivity_times_mean_free_path_1e-16_ohm_m2": 15.6, "lowest_plasma_frequency_eV": 2.7, "highest_plasma_frequency_eV": 4.67, "resistivity_times_mean_free_path_along_best_axis_1e-16_ohm_m2": 12.0, "resistivity_times_mean_free_path_along_worst_axis_1e-16_ohm_m2": 39.5}, "structure": {"cell": {"a": 4.599, "c": 10.366}, "sites": [["Sr", "2g", 0, 0.5, 0.2452], ["Ni", "1a", 0, 0, 0], ["Rh", "1b", 0.5, 0.5, 0], ["Rh", "2g", 0, 0.5, 0.6231], ["Sb", "1c", 0.5, 0.5, 0.5], ["Sb", "1d", 0, 0, 0.5], ["Sb", "2g", 0, 0.5, 0.8789]], "relaxed_in": "r²SCAN", "starting_structure": "a calculated one from the Alexandria database"}, "ground_state": {"method": "r²SCAN", "program": "dft", "energy_above_hull_meV_per_atom": 23, "magnetic_order": "none"}, "notes_on_the_results": {"notes": ["The plasma frequency is 4.67 eV in the ab plane and 2.70 along c, with a root mean square of 4.12. On their own k-mesh, these sums have 0.56 states per eV and atom at the Fermi level.", "The resistivity times λ is 12.0 × 10⁻¹⁶ Ω m² in the ab plane and 39.5 along c, with a harmonic mean of 15.6."]}, "run_times": {"this_property": ["r²SCAN single point with band energies (10 atoms, 196 k-points, bands at 50 k-points): 27 s on 4 vCPUs (AMD EPYC).", "r²SCAN single point with band energies, 2 runs (10 atoms, 196 k-points): 19 s (bands at 105 k-points) and 36 s (bands at 320 k-points) on 16 vCPUs (AMD EPYC).", "BoltzTraP2, band interpolation and Boltzmann transport, 2 runs (10 atoms, 7 bands): 4 s (50 irreducible k-points) and 5 s (105 irreducible k-points) on 4 vCPUs (AMD EPYC).", "Together these used 17 vCPU-minutes."]}}